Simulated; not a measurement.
{"film": "hydrogenated amorphous silicon carbonitride (SiCN:H) with 21% H", "guest": "Zn", "method": "Plane-wave PAW DFT in our DFT code, at Γ, in fixed periodic cells with one added atom of the guest. Many starts were proposed by a learned potential, and r²SCAN found every structure here, with a cutoff of 330 eV, coarse grids and a held total spin. Energies are single points at those structures, with a free spin and the program's search for lower electronic states, in r²SCAN, r²SCAN+rVV10 and PBEsol at 570 eV, and in HSE06 and DD-PBE0 at 510 eV. (The cutoffs are smooth, and the program's warnings quote their upper ends, 10% higher.) Another method may prefer another site, spin or path than r²SCAN's. DD-PBE0 is PBE0 with 1/ε∞ of exact exchange, here 0.23. A full shell with a wide gap was tested for a magnetic state only in r²SCAN. There is no spin–orbit coupling, and no thermal or zero-point term. A cell's highest filled and lowest empty Kohn–Sham levels are given where they lie at the guest, shifted for its images, which can put them outside the gap.", "cells": "The film is modelled by 5 periodic cells, with no surface, which were chosen from 12 for a low energy and a wide gap. Each was built from chosen groups, with no dangling bond, by Wooten, Winer and Weaire's bond switching on our own rough springs, at a chosen 2.35 g/cm³, so its chemistry is assumed, and a deposited film has more defects. The learned potential PET-MAD-S 1.6 then relaxed each, with or without a brief anneal, and kept whichever of 60 or more local disturbances lowered it, and r²SCAN+rVV10 relaxed it to zero stress. This record uses 2 of them. Once relaxed, the first has one twofold N.", "check_against_measurements": "We found no measured energy of solution or charge level to check these against. Ten ions' bonds in silica, two silicate glasses and As₂Se₃ were a mean of 3.7% from those in X-ray absorption, and mostly too long, which missed our mark of 3%. The measured ions have compensating charges nearby, which these lack, and six are in a glass of another composition.", "known_errors": "Cells scatter by a median 0.14 eV, and in 10 trials another seed's first search moved the stablest energy by a mean of 0.15 eV (each about 6% of a typical one), and at worst by 0.65 eV. In cells four times as large, 9 energies at charge +1 moved by a mean of 0.02 eV (about 1%), 16 at +2 by 0.10 eV (2%), and 10 at higher charges by 0.25 eV (5%), and at worst by 0.53 eV. About a tenth of charged sites have a potential that is centred away from the guest, and can be further off. VASP's r²SCAN, at the same structures, differed from 21 energies of solution by a mean of 0.04 eV (1.5%). A search twice as hard found a site over 0.1 eV lower for 16 of 81 charges, and ended that much higher for 3. Real films have rarer and deeper sites, and other defects, than a few small cells do, and their density may differ.", "film_alone": {"atoms_in_a_cell": {"Si": 46, "N": 32, "C": 26, "H": 28}, "density_g_per_cm3": 2.51, "r²SCAN_permittivity_at_Γ_as_a_median_of_three_cells": {"static": 7.48, "optical": 4.29}, "gap_at_Γ_eV": {"r²SCAN": 3.16, "r²SCAN+rVV10": 3.14, "PBEsol": 2.68, "HSE06": 3.91, "DD-PBE0": 4.5}, "flaws_summed_over_these_cells": {"N with 2 bonds": 1, "C with 5 bonds": 1, "Si with 5 bonds": 1, "N with 4 bonds": 1}}, "definitions": "An energy of solution is that of moving one atom from its own crystal (hcp Zn, relaxed in each semilocal method on a dense mesh), or from the vacuum, to the lowest site found in a cell. Any electrons go to or from the middle of that method's gap. A real contact sets another Fermi level, and each eV higher adds the charge × 1 eV, so a negative energy needn't mean that the metal dissolves. A charge is the whole cell's, and needn't be the guest's oxidation state. Its images are corrected by Kumagai and Oba's scheme. Charges from 0 to +2 were tried. A learned potential relaxed over 100 starts in a cell, in its voids and its bonds, and at each charge r²SCAN relaxed the lowest few and some others. The guest replaces no atom, so a slow reaction with the film could end lower. A charge has values only if r²SCAN leaves no loose electron, hole or spin in the film in at least half of the cells, though the film's own bonds may take up or give a pair of electrons. A level under 0 or over the gap lies in a band. Two of the film's atoms count as bonded up to 0.33 Å over their covalent radii's sum, unless both are Si, Ge, B or P and they share two or more N, O or C neighbours. A bond is listed as broken or made only if their distance also changes by over 0.5 Å, and a metal's contacts with metals, Si or Ge aren't listed.", "stablest_charge_at_mid-gap": {"r²SCAN": "0", "r²SCAN+rVV10": "0", "PBEsol": "0", "HSE06": "0", "DD-PBE0": "0"}, "mean_charge_levels_over_the_valence_edge_eV": {"r²SCAN+rVV10": {"+2/0": 0.55}, "PBEsol": {"+2/0": 0.5}, "HSE06": {"+2/0": 1.2}, "DD-PBE0": {"+2/0": 1.48}}, "methods_agree_on": {"the_stablest_charge": true, "the_sign_from_its_crystal": false, "the_sign_from_the_free_atom": true}, "by_charge": {"+1": {"mean_from_its_crystal_eV": {"r²SCAN": 0.92, "r²SCAN+rVV10": 0.83, "PBEsol": 0.97}, "mean_from_the_free_atom_eV": {"r²SCAN": -0.55, "r²SCAN+rVV10": -0.86, "PBEsol": -0.61, "HSE06": -0.3, "DD-PBE0": -0.28}, "r²SCAN_lowest_sites": {"cell 1": {"charge_correction_in_that_eV": 0.15, "film's_bonds_changed": {"broken": {"Si–N": 2, "Si–C": 1, "C–H": 1}, "made": {"Si–C": 1, "Si–N": 1, "N–H": 1}}, "neighbours_Å": "C 1.96, N 2.01, N 2.07, Si 2.43", "guest's_Bader_charge_e": 0.83, "cell's_moment_μB": 1.0, "guest's_Hirshfeld_moment_μB": 0.19, "highest_filled_level": {"over_the_film's_valence_edge_eV": 0.41, "share_on_the_guest": 0.18}, "lowest_empty_level": {"over_the_film's_valence_edge_eV": 1.63, "share_on_the_guest": 0.19}, "atoms_within_3.6_Å_of_the_guest_xyz": "C -1.54 -1.11 -0.48; N 0.58 1.07 -1.59; N 1.53 -1.17 0.75; Si 1.62 1.64 0.77; H -2.04 -1.37 0.46; H -0.21 -0.19 -2.67; Si -0.57 -2.67 -0.88; Si 1.51 -0.63 2.38; Si 2.44 -1.65 -0.64; Si -0.62 2.03 -2.18; H -0.89 -0.69 2.85; Si -2.79 -0.15 -1.51; N -1.09 2.92 -0.80; Si 2.20 1.26 -1.98; N -0.04 -0.29 3.24; N -0.29 -1.07 -3.18; N 0.84 3.14 0.94; H -0.57 -3.35 0.44; C 2.27 1.07 2.41; N 2.97 1.79 -0.34; C 2.53 -0.62 -2.37; C 1.27 -2.98 -1.51"}, "cell 2": {"from_its_crystal_eV": 1.55, "charge_correction_in_that_eV": 0.28, "film's_bonds_changed": {"broken": {"Si–N": 1, "Si–C": 1}}, "neighbours_Å": "N 1.95, N 1.97, N 1.98", "guest's_Bader_charge_e": 1.15, "cell's_moment_μB": 1.0}}}, "+2": {"mean_from_its_crystal_eV": {"r²SCAN+rVV10": 1.72, "PBEsol": 1.7}, "mean_from_the_free_atom_eV": {"r²SCAN+rVV10": 0.04, "PBEsol": 0.12, "HSE06": 0.36, "DD-PBE0": 0.38}, "r²SCAN_lowest_sites": {"cell 1": {"charge_correction_in_that_eV": 0.74, "film's_bonds_changed": {"broken": {"Si–N": 1, "Si–C": 2}, "made": {"Si–C": 1, "Si–N": 2}}, "neighbours_Å": "C 1.90, N 1.94, H 2.01, N 2.17", "guest's_Bader_charge_e": 0.97, "cell's_moment_μB": 0}, "cell 2": {"from_its_crystal_eV": 2.01, "charge_correction_in_that_eV": 0.87, "film's_bonds_changed": "none", "neighbours_Å": "N 1.95, N 1.96, N 1.98", "guest's_Bader_charge_e": 1.16, "cell's_moment_μB": 0, "atoms_within_3.6_Å_of_the_guest_xyz": "N -1.54 0.65 1.00; N 1.80 0.73 -0.22; N -0.51 -0.74 -1.76; H -1.28 0.81 1.97; H 2.40 0.62 0.60; H 2.22 -1.39 0.74; Si -1.65 2.30 0.18; N 0.00 2.84 -0.23; Si -0.63 -2.56 -1.23; Si 2.55 -0.47 -1.42; N 2.42 -1.70 -0.20; Si -1.51 0.63 -2.49; Si 1.67 2.43 -0.63; Si -3.13 -0.37 0.97; N -0.82 -3.25 0.40; C -2.37 1.94 -1.50; H 0.96 -1.71 2.87; Si 0.33 -0.61 -3.45"}}}}, "doubts": ["Some of these results are doubtful; see the notes after them."], "notes_on_the_results": {"doubts": ["No lower charge than the stablest was tried.", "At charge 0 in cell 1, the guest binds to or undoes a flaw of the cell's own (C with 5 bonds), which may hold some of the charge, and may be rarer in a real film.", "At charge 0 in cell 2, the guest binds to or undoes a flaw of the cell's own (N with 4 bonds), which may hold some of the charge, and may be rarer in a real film.", "At charge +1 in cell 1, the guest binds to or undoes a flaw of the cell's own (N with 2 bonds), which may hold some of the charge, and may be rarer in a real film.", "At charge +1 in cell 2, in r²SCAN, r²SCAN+rVV10, PBEsol, HSE06 and DD-PBE0, much of the spin lies in the film, away from the guest.", "At charge +1 in cell 2, the guest binds to or undoes a flaw of the cell's own (N with 4 bonds), which may hold some of the charge, and may be rarer in a real film.", "At charge +2 in cell 1, the guest binds to or undoes a flaw of the cell's own (N with 2 bonds), which may hold some of the charge, and may be rarer in a real film.", "At charge +2 in cell 1, the film ends 0.92 eV lower in r²SCAN once the guest is taken out again, and that gain isn't counted."]}, "run_times": ["the guest's starting places, by geometry alone, 2 runs: 24 to 25 s each on 4 vCPUs (Intel Xeon).", "relaxations with a learned potential, and not DFT, 12 runs (133 atoms): 5 to 31 s each on one shared H100.", "relaxations at each charge, in r²SCAN at the searches' cutoff, in our DFT code, 2 runs (133 atoms): 970 to 2,245 s each on 8 vCPUs (AMD EPYC 9755, Intel Xeon).", "relaxations at each charge, in r²SCAN at the searches' cutoff, in our DFT code (133 atoms): 175 s on 4 vCPUs (AMD EPYC 9755).", "single points in r²SCAN, then r²SCAN+rVV10, then PBEsol, with the search for lower states, in our DFT code, 8 runs (132 to 133 atoms): 62 to 921 s each on 8 vCPUs (AMD EPYC, Intel Xeon).", "single points in HSE06, then DD-PBE0, with the search for lower states, in our DFT code, 2 runs (132 atoms): 12 s each on one H200.", "relaxations of the film with the guest taken out, in r²SCAN at the searches' cutoff, in our DFT code, 2 runs (132 atoms): 283 to 411 s each on 4 vCPUs (AMD EPYC, AMD EPYC 9755).", "single points in r²SCAN, with the search for lower states, in our DFT code (132 atoms): 175 s on 8 vCPUs (AMD EPYC).", "single points in HSE06, then DD-PBE0, with the search for lower states, in our DFT code, 6 runs (133 atoms): 14 to 49 s each on one H100.", "the free atom in r²SCAN, in our DFT code (1 atoms): 19 s on 8 vCPUs (AMD EPYC).", "the free atom in r²SCAN+rVV10, in our DFT code (1 atoms): 18 s on 8 vCPUs (AMD EPYC).", "the free atom in PBEsol, in our DFT code (1 atoms): 8 s on 8 vCPUs (AMD EPYC).", "the free atom in HSE06, in our DFT code (1 atoms): 29 s on 8 vCPUs (AMD EPYC).", "the free atom in DD-PBE0, in our DFT code (1 atoms): 77 s on 8 vCPUs (Intel Xeon).", "the guest's own crystal, relaxed in r²SCAN, in our DFT code (2 atoms): 11 s on 8 vCPUs (AMD EPYC).", "the guest's own crystal, relaxed in r²SCAN+rVV10, in our DFT code (2 atoms): 12 s on 8 vCPUs (AMD EPYC).", "the guest's own crystal, relaxed in PBEsol, in our DFT code (2 atoms): 8 s on 8 vCPUs (AMD EPYC)."]}